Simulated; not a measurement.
{"formula": "RbNi2S3", "space_group": "R-3m", "property": "orbital make-up of the electronic states", "method": {"name": "r²SCAN, with Löwdin's projections of the states", "program": "our DFT code", "known_error": "In our tests on 61 crystals, our DFT code and VASP agreed within 0.05 eV on a centre and 1 point on a share nine times in ten, but another choice of orbitals often changes a share by 10 to 60% of itself, and typically moves a centre by 0.1 eV, or by 0.3 for an early metal's d and 0.7 for a metal's p."}, "notes": ["Our DFT code projects the states on free atoms' orbitals, made orthogonal by Löwdin's method, and our own script averages over energy, so counts and shares are approximate.", "A shell's centre is the mean energy of the middle 80% of its filled states, over all its element's atoms, and its marks are the means around their 10% and 90% points. Its count includes its share of the bonds, so a formally empty shell has one too.", "Energies are from the valence-band top, and states are counted down to −12 eV, or −17 for Rb 4p and S 3p. A shell may have gaps between its marks, so its centre is a mean and needn't be a level. Weight in a distant band can pull a mark far out, and the centre too.", "The shares of the highest filled and the lowest empty state are means over any states that are degenerate with them. Those within 0.3 eV can differ, since a flatter band nearby can outweigh that state.", "The rest of the states lies in shells that aren't named, such as most elements' outer s, or in no orbital, as between the atoms. Most metals' empty p shells aren't projected on, so their neighbours' counts and shares take in part of that weight.", "These states are calculated without spin–orbit coupling, which would split Rb 4p."], "structure": {"cell": {"a": 6.617, "c": 20.251}, "sites": [["Rb", "6c", 0, 0, 0.1943], ["Ni", "3a", 0, 0, 0], ["Ni", "9e", 0.5, 0, 0], ["S", "18h", 0.1621, 0.8379, 0.6111]], "relaxed_in": "r²SCAN", "starting_structure": "a calculated one, made by putting other elements into a structure from the Materials Project or the Crystallography Open Database and relaxing it with the learned potential PET-OMat"}, "values": {"filled_shells": {"Rb 4p": {"electrons_per_atom": 6.0, "centre_eV": -11.27, "lower_mark_eV": -11.4, "upper_mark_eV": -11.2}, "Ni 3d": {"electrons_per_atom": 8.7, "centre_eV": -1.54, "lower_mark_eV": -4.0, "upper_mark_eV": -0.2}, "S 3p": {"electrons_per_atom": 4.7, "centre_eV": -3.26, "lower_mark_eV": -5.3, "upper_mark_eV": -0.6}}, "shares_within_0.3_eV_of_the_valence_band_top_percent": {"Ni 3d": 68, "S 3p": 27, "the rest": 4}, "shares_within_0.3_eV_of_the_conduction_band_bottom_percent": {"S 3p": 52, "Ni 3d": 41, "the rest": 7}, "shares_of_the_highest_filled_state_percent": {"Ni 3d": 88, "S 3p": 6, "the rest": 6}, "shares_of_the_lowest_empty_state_percent": {"S 3p": 47, "Ni 3d": 45, "the rest": 8}}, "ground_state": {"method": "r²SCAN", "program": "our DFT code", "energy_above_hull_meV_per_atom": 13, "magnetic_order": "none"}, "notes_on_the_results": {"notes": ["The highest energy at which Rb 4p holds most of the states is −11.10 eV, and the next band begins 4.65 eV above that.", "The remaining notes are on the crystal's structure and ground state.", "At its size, the gap in r²SCAN is typically 20 to 40% too narrow, by our tests, and can be under half the real one."]}, "run_times": {"this_property": ["Our DFT code, r²SCAN single point with density of states (12 atoms, 6×6×6 k-mesh, 10×10×10 k-mesh for the density of states): 27 s on 16 vCPUs (Intel Xeon)."]}}